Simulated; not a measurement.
{"formula": "Na4PbGe2S6", "space_group": "C2", "property": "lattice thermal conductivity", "of": {"temperature_K": 600}, "method": {"name": "the phonons' Boltzmann equation with three-phonon, four-phonon and isotope scattering, and wave-like tunnelling between branches, on forces from r²SCAN", "program": "The DFT code, phono3py 4.13 and FourPhonon 1.3, with our own scripts for the force constants", "known_error": "In our tests near 300 K, some in PBEsol, crystals that were too anharmonic for this method or had imaginary modes came out at 0.3 to 4 times the measured value."}, "notes": ["The crystal is taken as perfectly ordered, and any mixing of its elements on one kind of site, as in a solid solution, would usually lower the conductivity, and greatly if their masses differ widely.", "Wavevectors q are in the reciprocal axes of the conventional cell.", "The vibrations are calculated without spin–orbit coupling, which can shift them with such heavy atoms.", "The remaining notes are on the crystal's structure and ground state.", "The gap in r²SCAN is typically 20 to 30% too narrow, by our tests.", "With spin–orbit coupling a gap in r²SCAN is usually too narrow, so it needn't be nearer the real one than the gap without."], "caution": "Some of these results are doubtful; see the notes after them.", "values": {"conductivity_W_per_m_K": null}, "structure": {"cell": {"a": 6.838, "b": 11.801, "c": 7.715, "beta": 107.12}, "sites": [["Na", "2a", 0, 0, 0], ["Na", "2a", 0, 0.3213, 0], ["Na", "2a", 0, 0.6449, 0], ["Na", "2b", 0, 0.4883, 0.5], ["Pb", "2b", 0, 0.1572, 0.5], ["Ge", "4c", 0.0524, 0.8223, 0.6629], ["S", "4c", 0.2265, 0.8229, 0.2455], ["S", "4c", 0.2403, 0.9774, 0.7535], ["S", "4c", 0.2375, 0.6659, 0.7523]], "relaxed_in": "r²SCAN", "starting_structure": "a calculated one from the Materials Project"}, "ground_state": {"method": "r²SCAN", "program": "dft", "energy_above_hull_meV_per_atom": 0, "magnetic_order": "none"}, "notes_on_the_results": {"notes": ["The conductivity isn't settled, since at 600 K the calculated widths of its phonons are on average 12.0% of their frequencies, and we trust this perturbation theory only up to 8%. Without four-phonon scattering, whose calculated rates are unsure once they are so high, the mean width would be 5.8%. The fitted force constants give no imaginary phonon.", "The solution itself came to 0.60 W/(m K), as a mean over directions. That and the figures below may be far off, and count as no values. In our tests, crystals that were too anharmonic mostly came out at 0.4 to 0.9 times their measured conductivities, but CuI at 4 times. The force constants were fitted to the forces in 142 randomly displaced supercells, with Born charges found by perturbation theory with r²SCAN.", "By direction, the solution came to 0.59 W/(m K) along a, 0.55 along b and 0.66 along c.", "The heat capacity is 1.77 MJ/(m³ K). In displacements as large as classical thermal motion's, the cubic forces are 29% of the harmonic ones. The strongest bonds set that figure, which says little of a loosely held atom. Over all the modes, most of which carry little heat, the phonons' widths are on average 12.0% of their frequencies, and would be 5.8% without four-phonon scattering. Four-phonon collisions make 18% of the scattering of those that carry the heat.", "Half of the heat is carried by phonons below 33 cm⁻¹, and nine tenths below 158, in a spectrum that reaches 410 and whose widest gap runs from 282 to 341. Half is carried by free paths of over 7.4 nm, in modes that hold 0.46% of the heat capacity. Half is carried by phonons that are faster than 2.0 km/s, and half by those that live longer than 3.3 ps. These medians follow whichever modes still carry the heat, so more scattering can raise them.", "By frequency, in steps of 25 cm⁻¹ from zero, the shares of the heat are 34, 42, 5, 5, 2, 2, 2, 2, 1 and 1%, with 5% above 250. By branch, counted from the lowest at each wavevector, the first 6 carry 33, 22, 22, 2, 1 and 2%, and the other 33 together 17%.", "These are the 8 modes with the largest shares of the heat on this mesh of 630 wavevectors, each with its number of equivalent wavevectors, its frequency, speed and lifetime, and their joint share: branch 2 at q = (1/9, 0, −1/7), ×2, 17 cm⁻¹, 2.2 km/s, 28 ps, 3.9%; branch 3 at q = (1/9, 0, 0), ×2, 23 cm⁻¹, 3.8 km/s, 10 ps, 3.9%; branch 3 at q = (0, 0, 1/7), ×2, 26 cm⁻¹, 3.8 km/s, 8.2 ps, 3.4%; branch 3 at q = (0, 1/5, 0), ×2, 23 cm⁻¹, 3.9 km/s, 8.1 ps, 3.2%; branch 1 at q = (0, 1/5, 0), ×2, 11 cm⁻¹, 1.9 km/s, 28 ps, 2.8%; branch 1 at q = (1/9, 1/5, 0), ×4, 16 cm⁻¹, 2.1 km/s, 14 ps, 2.7%; branch 1 at q = (1/9, 0, −1/7), ×2, 14 cm⁻¹, 2.0 km/s, 20 ps, 2.3%; branch 1 at q = (0, 1/5, 1/7), ×4, 19 cm⁻¹, 2.2 km/s, 9.8 ps, 2.2%. The modes nearest Γ also stand for the longer waves that the mesh misses, so their shares, and those of the lowest frequencies, depend on the mesh. The four-phonon rates are sampled at random, so the lifetime and share of a mode that is scattered mostly that way can be far off.", "It would be 15% higher without four-phonon scattering, the same with one isotope of each element, and the same by relaxation times. Tunnelling between modes gives 50% of it, or 0.30 W/(m K), which is left out of the shares of the heat above. Our own correction for the longest sound waves, which phono3py's mesh samples poorly, gives 8% of the conductivity. In grains of 100 nm, whose walls scatter every phonon, it is 0.56 W/(m K), or 93% as much. That includes 0.30 W/(m K) of tunnelling, which was calculated again with the walls' scattering added to the modes' widths. Of the heat in those grains, tunnelling aside, half is carried below 34 cm⁻¹ and nine tenths below 179, and the lowest three branches carry 74%. With tunnelling, the conductivity within such a grain is 0.55 W/(m K) along a, 0.51 along b and 0.61 along c. Tunnelling isn't calculated again for the mean values without four-phonon scattering and with one isotope of each element, but is held at 0.30 W/(m K).", "By the fitted force constants, the lowest optical mode at Γ is 58 cm⁻¹, moving the atoms mostly along c, with 59% of its kinetic energy on Pb, 22% on Ge and 10% on S; and the lowest mode of the waves that double the cell, at q = (0, 0, 1/2), is 40 cm⁻¹, moving the atoms mostly along b, with 65% of its kinetic energy on Pb, 16% on S and 15% on Ge. Under 40 cm⁻¹ the fit can be off by tens of cm⁻¹, and can hide a weak instability. A mode can be low because its atoms are heavy, so these shares needn't show which atom is held most loosely.", "At 600 K its phonons are strongly damped. Heat then also shifts their frequencies, which is left out, and can change the value by a third or more.", "A separate calculation of its harmonic spectrum, by frozen waves, found no imaginary mode at its own wavevectors."]}, "run_times": {"this_property": ["Drawing of randomly displaced supercells: 1 s on 4 vCPUs (AMD EPYC).", "r²SCAN single point, 138 runs: from 6 s (39 atoms, 2×2×2 k-mesh) to 29 s (65 atoms, 12 k-points) on 16 vCPUs, summing to 30 min.", "r²SCAN single point, 8 runs (39 atoms, 6 k-points): 24 to 30 s each on 4 vCPUs (Intel Xeon), summing to 3.7 min.", "r²SCAN DFPT permittivity and Born charges with their ground state (13 atoms, 60 k-points, further k-points of its own for the field's response): 40 s on 16 vCPUs (Intel Xeon).", "phono3py and FourPhonon, phonon Boltzmann transport with three-phonon scattering and randomly sampled four-phonon processes, after a fit of force constants to given forces (13 atoms, 630 three-phonon q-points): 8.6 min on 16 vCPUs (Intel Xeon).", "Together these used 11 vCPU-hours."]}}